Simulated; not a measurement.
{"formula": "Zr5Si3", "space_group": "P6_3/mcm", "property": "sound speeds, the Debye temperature, and rough estimates of the thermal conductivity", "method": {"name": "Christoffel's equation for sound, starting from the crystal as relaxed in rev-vdW-DF2", "program": "VASP 6.6.1", "run_in": "rev-vdW-DF2", "by_quantity": ["Debye temperature, longitudinal speed of sound, transverse speed of sound: rev-vdW-DF2, from the elastic constants"], "in_general": "The elastic constants, from strained cells in the ground state's own method, give the speeds and the Debye temperature. Cahill's model gives the conductivity of a glass, and Slack's formula a rough one for the crystal, with no scattering calculated and the anharmonicity guessed from Poisson's ratio. In our test on 51 measured crystals, with r²SCAN's elastic constants, Slack's was typically off by a factor of 2.6, either way. The ground state's own program gives the stresses. Our own scripts fit the elastic constants to them, and apply the published formulas."}, "structure": {"cell": {"a": 7.976, "c": 5.547}, "sites": [["Zr", "4d", "1/3", "2/3", 0], ["Zr", "6g", 0.2529, 0, 0.25], ["Si", "6g", 0.6105, 0, 0.25]], "relaxed_in": "rev-vdW-DF2", "starting_structure": "a measured one from the Crystallography Open Database"}, "values": {"longitudinal_sound_speed_of_a_polycrystal_in_km/s": 6.45, "shear_sound_speed_of_a_polycrystal_in_km/s": 3.78, "Debye_mean_of_the_sound_speeds_in_km/s": 4.19, "highest_sound_speed_in_any_direction_in_km/s": 6.68, "lowest_sound_speed_in_any_direction_in_km/s": 3.62, "acoustic_impedance_of_a_polycrystal_in_MRayl": 37.9, "Debye_temperature_from_the_elastic_constants_in_K": 466, "least_lattice_thermal_conductivity_at_300_K_by_Cahill's_model_in_W/(m_K)": 0.95, "lattice_thermal_conductivity_at_300_K_by_Slack's_formula_in_W/(m_K)": null}, "notes_on_the_results": {"notes": ["Sound, from the elastic constants by VASP's rev-vdW-DF2: in a polycrystal 6.45 km/s lengthwise and 3.78 in shear, from a bulk modulus of 132 GPa, a shear modulus of 84.0 GPa and a density of 5.87 g/cm³. Its acoustic impedance is 37.9 MRayl.", "The three waves' speeds in km/s are 6.68, 3.77 and 3.62 along a; 6.46, 3.62 and 3.62 along c. Over all directions they range from 3.62 to 6.68.", "Debye temperature: 466 K, from a mean speed of 4.19 km/s, which is over the single crystal's directions and weights the slowest waves most.", "Cahill's model gives 0.95 W/(m K) at 300 K for the conductivity that its lattice would have as a glass, which is roughly the least that it could have.", "In rev-vdW-DF2 it is a metal, whose electrons carry and scatter heat, so Slack's estimate is left out."]}, "run_times": {"this_calculation": ["The learned potential PET-OMat, finite-difference Hessian to precondition DFT's relaxation, 4 runs (16 atoms): 9 to 10 s each on 4 vCPUs (Intel Xeon), summing to 38 s.", "VASP, rev-vdW-DF2 relaxation in a fixed cell for the elastic constants, 4 runs (16 atoms, 704 k-points): from 7.6 min to 28 min (both of those: 3 steps) on 32 vCPUs, summing to 68 min.", "Together these used 36 vCPU-hours."]}}